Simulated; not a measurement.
{"formula": "Ga2Te3", "space_group": "I4_1md", "property": "large polarons", "method": {"name": "r²SCAN+rVV10, by Fröhlich's model and Feynman's solution of it, from the band masses, the Born charges and the vibrations at Γ, with the response to a field in r²SCAN", "program": "dft", "known_error": "In our tests on six simple semiconductors and halides, the electrons' coupling lay within 20% of the value that follows from measurements in five (listed by Devreese, arXiv:cond-mat/0004497) and was half of it in CuCl (whose measured phonon we took from memory), and holes, edges of d or f bands and compounds of Pb, Bi or Po weren't tested."}, "notes": ["Spin–orbit coupling is left out. Where an edge is made of the levels of Te, other than s levels, it can change that carrier's mass severalfold, and the other values change with the mass.", "Masses are in electron masses, at the polar phonons' energy from each band edge, and α is the Fröhlich coupling. The model leaves out short-range forces, which can trap a carrier whatever its α.", "Here k is in the reciprocal vectors of the cell that is given.", "The remaining notes are on the crystal's structure and ground state.", "The gap in r²SCAN+rVV10 is typically 20 to 30% too narrow, by our tests.", "With spin–orbit coupling a gap in r²SCAN+rVV10 is usually too narrow, so it needn't be nearer the real one than the gap without."], "caution": "Some of these results are doubtful; see the notes after them.", "structure": {"cell": {"a": 7.691, "c": 11.708}, "sites": [["Ga", "8b", 0, 0.2319, 0], ["Te", "4a", 0, 0, 0.6173], ["Te", "8b", 0, 0.2449, 0.2236]], "relaxed_in": "r²SCAN+rVV10", "starting_structure": "a calculated one from the Alexandria database"}, "values": {"electron_frohlich_coupling": 0.524, "electron_polaron_binding_meV": 11, "electron_polaron_mass_m_e": 0.39, "hole_frohlich_coupling": 0.638, "hole_polaron_binding_meV": 13, "hole_polaron_mass_m_e": 0.66, "mean_longitudinal_polar_phonon_meV": 20}, "ground_state": {"method": "r²SCAN+rVV10", "program": "dft", "energy_above_hull_meV_per_atom": 32, "magnetic_order": "none"}, "notes_on_the_results": {"notes": ["ε∞ is 7.23 and ε₀ is 9.46, and 1/ε∞ − 1/ε₀, as a mean over directions, is 0.0324. The longitudinal polar modes that screen most lie between 6 and 29 meV. One mean stands for them only roughly.", "Electrons, at the zone-boundary point k = (0.5, 0, 0.5): the conductivity mass is 0.36, and α uses ⟨√m⟩² = 0.36. Summed over the polar modes, α is 0.52, and with a mean phonon of 20 meV the length √(ħ/2mω) is 22.6 Å. The polaron is bound by 10.8 meV, and its mass is 0.39. Another valley at a point near k = (0.12, 0.12, 0), 0.14 eV further from the gap, is left out.", "Holes, at Γ: the conductivity mass is 0.58, and α uses ⟨√m⟩² = 0.55, over 2 bands. Summed over the polar modes, α is 0.64, and with a mean phonon of 21 meV the length √(ħ/2mω) is 18.3 Å. The polaron is bound by 13.3 meV, and its mass is 0.66. With the band's anisotropy, the coupling is taken to add to the polaron's mass as α = 0.73 would in a round band. By direction and band, the masses run from about 0.13 to 1.4 or more, so one mass stands for them only roughly.", "With so narrow a calculated gap, ε∞ and a light band's mass can be far off, and the polarons' values with them.", "The remaining notes are on the crystal's structure and ground state.", "The crystal lies 32 meV per atom above another structure of this formula, one from the Materials Project in space group Cc."]}, "run_times": {"this_property": ["r²SCAN+rVV10 finite-difference Γ-point phonons with their ground state (10 atoms, 75 k-points): 55 s on 16 vCPUs (AMD EPYC).", "r²SCAN DFPT permittivity and Born charges with their ground state (10 atoms, 75 k-points, 6×6×6 k-mesh for the density and further k-points of its own for the field's response): 45 s on 16 vCPUs (AMD EPYC).", "r²SCAN+rVV10 single point with band energies, 2 runs (10 atoms, 3×3×3 k-mesh): 10 s (bands at 49 k-points) and 21 s (bands at 105 k-points) on 16 vCPUs (AMD EPYC).", "r²SCAN+rVV10 single point with band energies, 3 runs (10 atoms, 3×3×3 k-mesh): from 9 s (bands at 7 k-points) to 12 s (bands at 10 k-points) on 4 vCPUs (AMD EPYC), summing to 31 s.", "Together these used 37 vCPU-minutes."]}}